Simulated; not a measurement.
{"formula": "CeYTe6", "space_group": "Amm2", "property": "Bader charges", "method": {"name": "r²SCAN+rVV10, with Bader's analysis of the density", "program": "our DFT code", "known_error": "In our tests on over 100 crystals, our DFT code's and VASP's mean charges of an element differed by 0.01 e in the median, and by about 0.3 e at most, in perchlorates, where our DFT code's match a calculation with all the electrons."}, "notes": ["Sites are numbered by element in the order of the structure's list, and are given only where an element's atoms differ by 0.05 e or more.", "A Bader charge is not an oxidation state: in a salt it's usually smaller, and in an alloy it also counts how the atoms share the space.", "Our own script averages the atoms' charges, and gives any maximum of the density on a bond between two like atoms of a non-metal or metalloid to those atoms.", "Electrons between the atoms, as in an electride, count as an atom's unless the density has a maximum there.", "The values leave out spin–orbit coupling.", "The remaining notes are on the crystal's structure and ground state.", "r²SCAN leaves the 4f electron of trivalent Ce at the Fermi level, which can make an insulator a metal. A partly filled 4f shell has several states in r²SCAN, and a calculation can end in one that is up to 0.1 eV per atom above the lowest.", "r²SCAN+rVV10 can give a metal moments that are too large, or that the real one lacks, and can choose the wrong order."], "caution": "The crystal's structure or ground state is in some doubt; see the notes after the results.", "structure": {"cell": {"a": 4.378, "b": 4.336, "c": 25.846}, "sites": [["Ce", "2a", 0, 0, 0], ["Y", "2b", 0.5, 0, 0.3385], ["Te", "2a", 0, 0, 0.2422], ["Te", "2a", 0, 0, 0.5981], ["Te", "2a", 0, 0, 0.8735], ["Te", "2b", 0.5, 0, 0.0981], ["Te", "2b", 0.5, 0, 0.4632], ["Te", "2b", 0.5, 0, 0.7426]], "relaxed_in": "r²SCAN+rVV10", "starting_structure": "a calculated one from the Alexandria database"}, "values": {"mean_charges_e": {"Ce": 1.63, "Y": 1.83, "Te": -0.58}, "charges_of_unlike_sites_e": {"Te1": -0.31, "Te2": -0.28, "Te3": -1.18, "Te4": -0.28, "Te5": -1.08, "Te6": -0.32}, "mean_basin_volumes_Å3": {"Ce": 21.1, "Y": 16.4, "Te": 34.6}}, "ground_state": {"method": "r²SCAN+rVV10", "program": "our DFT code", "energy_above_hull_meV_per_atom": 4, "magnetic_order": "ferromagnetic", "kind_of_order_is_decided_in_this_method": false}, "notes_on_the_results": {"notes": ["The remaining notes are on the crystal's structure and ground state.", "The magnetic order is undecided, since the lowest states are too close to rank with confidence."]}, "run_times": {"this_property": ["Our DFT code, r²SCAN+rVV10 single point with Bader charges (8 atoms, 480 k-points, spin-polarised): 2.5 min on 16 vCPUs (Intel Xeon)."]}}